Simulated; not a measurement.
{"formula": "Cu2SnTe3", "space_group": "Imm2", "property": "pair of antisites", "of": {"defect": "Cu and Sn on each other's sites", "charge": 0}, "method": {"name": "r²SCAN+rVV10 supercell, relaxed in a fixed cell", "program": "dft", "known_error": "It wasn't checked against measurement; in seven tests a larger cell changed it by up to 0.34 eV, and may change it by more where the two atoms aren't neighbours or leave their sites."}, "notes": ["Two nearby atoms of unlike elements, from among Cu, Sn and Te, were exchanged in a supercell of 48 atoms that repeats every 10.6 Å, and all atoms were relaxed in the fixed cell.", "An element's sites are numbered in the order in which the structure lists them.", "The values leave out spin–orbit coupling.", "The remaining notes are on the crystal's structure and ground state.", "r²SCAN+rVV10 puts Cu's and Ag's filled d levels too high, so such a compound's gap is typically 0.6 to 1.1 eV too narrow, and can close."], "values": {"energy_to_exchange_two_nearby_atoms_eV": 0.96}, "structure": {"cell": {"a": 4.338, "b": 12.914, "c": 6.046}, "sites": [["Cu", "4d", 0, 0.3299, 0], ["Sn", "2a", 0, 0, 0.0269], ["Te", "2b", 0, 0.5, 0.2203], ["Te", "4d", 0, 0.1801, 0.2777]], "relaxed_in": "r²SCAN+rVV10", "starting_structure": "a calculated one from the Materials Project"}, "ground_state": {"method": "r²SCAN+rVV10", "program": "dft", "energy_above_hull_meV_per_atom": 18, "magnetic_order": "none"}, "notes_on_the_results": {"notes": ["The cheapest pair that stays exchanged is Cu–Sn (4.21 Å), whose exchange takes 0.96 eV.", "The mean distance to the atoms that were nearest to each site goes from 2.56 to 2.85 Å with Sn on Cu's site (4 Te) and from 2.81 to 2.56 Å with Cu on Sn's site (4 Te).", "A learned potential (PET-OMat) gave DFT its first guesses, and found no other low minimum by pushing the atoms around this pair, leaving aside any in which it goes back. Also relaxed: Cu–Sn (4.26 Å), 0.03 eV higher; Cu–Sn (4.44 Å), 0.19 eV higher; Sn–Te1 (2.85 Å), 0.90 eV higher; Cu–Te1 (2.57 Å), 1.08 eV higher; Sn–Te2 (5.15 Å), 1.51 eV higher; Sn–Te2 (4.90 Å), 1.72 eV higher; Sn–Te2 (5.09 Å), 1.93 eV higher; Cu–Te1 (5.04 Å), 2.20 eV higher; Cu–Te1 (5.07 Å) from a pushed guess, 2.29 eV higher; Cu–Te1 (5.20 Å), 2.33 eV higher; Cu–Te1 (5.07 Å) from its first guess, 2.50 eV higher. Part of that comparison is only on the relaxation's coarser k-points. Cu–Te2 (2.56 Å), Sn–Te2 (2.78 Å), Cu–Te2 (4.78 Å), Cu–Te2 (5.04 Å) and Cu–Te2 (5.19 Å) don't count, since on relaxing one of the two atoms goes back to its own site, or to another site of its element, or a like atom takes the site that it left. A further pair was relaxed only with that potential, which can't rule out Cu–Te2 (5.18 Å)."]}, "run_times": {"this_property": ["The learned potential PET-OMat, relaxations of a supercell with an antisite pair, 2 runs (48 atoms): 51 s (7 defect positions) and 87 s (10 defect positions) on 16 vCPUs (AMD EPYC).", "r²SCAN+rVV10 relaxation in a fixed cell, 19 runs (48 atoms, 16 k-points): from 85 s (5 steps) to 6.9 min (24 steps) on 16 vCPUs (AMD EPYC), summing to 57 min.", "r²SCAN+rVV10 single point, 38 runs: from 16 s (6 atoms, 1,024 k-points) to 4.8 min (48 atoms, 128 k-points) on 16 vCPUs (AMD EPYC), summing to 79 min.", "r²SCAN+rVV10 single point (6 atoms, 128 k-points): 14 s on 4 vCPUs (AMD EPYC).", "Together these used 37 vCPU-hours.", "Its runs, timed or not, include those on the perfect crystal."]}}